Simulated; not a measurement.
{"formula": "MoS2", "space_group": "P6_3/mmc", "property": "point defect", "of": {"defect": "interstitial Mo"}, "method": {"name": "DD-RSH-CAM supercell at one k-point, with the atoms relaxed from where r²SCAN+rVV10 left them after a search in PBEsol, and corrected for its size, with r²SCAN+rVV10's changes of energy in a larger supercell of 114 atoms", "program": "VASP 6.6.1, with our DFT code for the band gap and the permittivities, and pydefect 0.10.1 for the correction", "known_error": "This sort of defect wasn't checked systematically, but donors' levels deeper than 0.1 eV were 0.4 eV from measured ones on average, and anion vacancies' 0.2 eV; those tests had no larger supercell and no relaxation in the hybrid."}, "notes": ["Charges from +5 to −4 were calculated, in a supercell of 54 atoms whose images lie 9.5 Å apart. There, at one mean-value k-point, away from Γ, VASP relaxed 31 defect structures with PBEsol, and then, with r²SCAN+rVV10, the best at each charge that the defect held. A relaxation stops, often at its first step in the second functional, once it is predicted to gain under 4 meV more in the first or 8 meV in the second, and that gain is counted. One that runs out of steps may have up to 50 meV left. The size correction (after Kumagai and Oba) uses a static permittivity of 5.8 to 14.8 by axis.", "Where Mo has a partly filled d or f shell, its levels are less sure, since its starting structures and spins are r²SCAN's, and a hybrid too can misplace such a shell.", "Each charge's spin was chosen in PBEsol, at a k-point that splits degenerate levels, so a higher one may be the true one. Only the nearest neighbours are listed, so longer bonds may be left out."], "caution": "Some of these results are doubtful; see the notes after them.", "values": {"host_band_gap_eV": 1.47, "stable_charges": null, "transition_levels": [{"charges": "+3/+2", "above_valence_band_eV": 0.32, "below_conduction_band_eV": 1.16}, {"charges": "+2/+1", "above_valence_band_eV": 0.82, "below_conduction_band_eV": 0.65}, {"charges": "+1/-1", "above_valence_band_eV": null, "below_conduction_band_eV": null}], "capture_of_a_carrier": {"charge_before": 1, "captures": "hole", "zero_phonon_line_eV": 0.82, "relaxation_energy_eV": 0.05, "mean_phonon_energy_meV": null, "huang_rhys_factor": null, "classical_barrier_to_nonradiative_capture_eV": null, "emission_peak_if_radiative_eV": 0.77, "emission_width_at_300_K_eV": 0.12}}, "structure": {"cell": {"a": 3.173, "c": 12.435}, "sites": [["Mo", "2c", "1/3", "2/3", 0.25], ["S", "4f", "1/3", "2/3", 0.6249]], "relaxed_in": "r²SCAN+rVV10", "starting_structure": "a measured one from the Crystallography Open Database"}, "ground_state": {"method": "r²SCAN+rVV10", "program": "our DFT code", "energy_above_hull_meV_per_atom": 0, "magnetic_order": "none"}, "notes_on_the_results": {"notes": ["VASP then relaxed the perfect cell and nine of the defect's structures in DD-RSH-CAM, on the same lattice but without dispersion forces. The perfect cell's atoms moved by up to 0.02 Å, which gained 0.23 eV, and the defect's structures were given the same moves beforehand. The valence-band top is the perfect cell's highest level, moved by r²SCAN's step from its k-point to the true top. The gap of 1.47 eV is DD-RSH-CAM's by our DFT code on r²SCAN's structure, less the 0.01 eV by which relaxing narrowed it at the cell's k-point. DD-RSH-CAM's share of exact exchange falls from 100% at short range to 8% at long range, which is the inverse of the crystal's electronic permittivity, and is half way between at 0.3 Å. Where a band edge is made of d levels whose shell isn't full, DD-RSH-CAM's gap can be far too wide: by 1 to 3 eV in the monoxides from MnO to NiO (Liu et al., 2020, J. Phys.: Condens. Matter 32, 015502). In our tests it is 0.7 eV too wide in TiO₂, whose shell is empty, and in LiCoO₂, whose cobalt has no moment, it is 6.5 eV where HSE06 gives 4.2.", "At a charge of 0 it was run only without spin, between two states that have spin. So a lower state there may have been missed, and the level that skips it isn't settled.", "With r²SCAN+rVV10, VASP also relaxed the states that are stable or nearly so in a larger supercell, of 114 atoms whose images lie 13.8 Å apart, and corrected them likewise. That changed their energies by +0.46 eV at +3, +0.15 eV at +2, −0.07 eV at +1, −0.01 eV at 0, +0.05 eV at −1, +0.14 eV at −2, +0.38 eV at −3 and +0.73 eV at −4. DD-RSH-CAM wasn't run in that cell, and its energies at those charges are given the same changes. A still larger cell might move a level by up to as much again, either way.", "As the Fermi level rises through the gap, the defect's charge seems to go from +3 to +2, then +1, then −1. (+3/+2) lies 0.32 eV above the valence-band top and 1.16 eV below the conduction-band bottom. (+2/+1) lies 0.82 eV above the valence-band top and 0.65 eV below the conduction-band bottom. (+1/−1) isn't settled, and came out 1.17 eV above the valence-band top and 0.30 eV below the conduction-band bottom. It takes more than one electron at once, but there the charge 0 lies 0.04 eV higher, so near that a negative U isn't shown.", "Counting from the valence-band top, the study from r²SCAN+rVV10's energies, in HSE06's gap of 1.5 eV, has (+3/+2) at 0.27 eV; (+2/+1) at 0.65 eV; (+1/−1) at 1.10 eV; (−1/−2) at 1.40 eV. That puts (+3/+2) 1.20 eV, (+2/+1) 0.82 eV, (+1/−1) 0.37 eV and (−1/−2) 0.07 eV below HSE06's conduction-band bottom.", "At a charge of +3, with three unpaired electrons and 79% of the atoms' spin on one Mo, it has 6 S at 2.46 Å. At a charge of +2, with two unpaired electrons and 72% of the atoms' spin on one Mo, it has 6 S at 2.46 Å. At a charge of +1, with one unpaired electron and 55% of the atoms' spin on one Mo, it has 6 S at 2.45 Å. At a charge of −1, with one unpaired electron and 47% of the atoms' spin on one Mo, it has 4 S at 2.23 Å.", "The defect's own relaxation in DD-RSH-CAM gained 0.02 eV at +4, 0.01 eV at +3, 0.01 eV at +2, 0.01 eV at +1, 0.02 eV at 0, 0.02 eV at −1, 0.03 eV at −2, 0.03 eV at −3 and 0.04 eV at −4.", "At a charge of +1 the defect can capture a hole from the valence-band top, which frees 0.82 eV. The atoms then move, by 1.1 amu^½ Å in mass-weighted distance, and give 0.05 eV to phonons, so the emission peaks at 0.77 eV. They relax too little within the cell for the phonons' energy to be told from noise, but by a classical estimate the band is 0.12 eV wide at half its height at 300 K. As it came, that energy is 31 meV, for a Huang–Rhys factor of 1.6, which is only for information. The two states' parabolas cross 3.0 eV up, which is the classical barrier to capture without light. Any error in DD-RSH-CAM's gap passes into these energies. With so little relaxation the barrier can't be told from noise either. This hybrid's light wasn't checked against measurement.", "The remaining notes are on the crystal's structure and ground state.", "At its size, the gap in r²SCAN+rVV10 is typically 20 to 40% too narrow, by our tests, and can be under half the real one."]}, "run_times": {"this_property": ["Our DFT code, r²SCAN DFPT permittivity and Born charges with their ground state (6 atoms, 243 k-points, 243-point k-mesh for the density and further k-points of its own for the field's response): 32 s on 4 vCPUs (Intel Xeon).", "Our DFT code, RPA@r²SCAN dielectric matrix at one q-point with its ground state (6 atoms, 9 k-points, 973 empty bands, 150 eV screening cutoff): 5 s on 16 vCPUs (AMD EPYC).", "Our DFT code, DD-RSH-CAM single point (6 atoms, 243 k-points): 16 s on 16 vCPUs (AMD EPYC).", "Our DFT code, DD-RSH-CAM's screened stand-in single point with band energies (6 atoms, 243 k-points, bands at 4 k-points): 43 s on 16 vCPUs (AMD EPYC).", "Our DFT code, r²SCAN single point, 2 runs (6 atoms): 4 s (98 k-points) and 9 s (432 k-points) on 4 vCPUs (Intel Xeon).", "Our DFT code, r²SCAN single point with band energies, 4 runs (6 atoms): from 7 s (98 k-points, bands at 8 k-points) to 11 s (98 k-points, bands at 79 k-points) on 4 vCPUs (Intel Xeon), summing to 34 s.", "Our DFT code, HSE06 single point with band energies (6 atoms, 243 k-points, bands at 4 k-points): 47 s on 16 vCPUs (Intel Xeon).", "Our DFT code, r²SCAN DFPT Γ-point phonons, permittivity and Born charges with their ground state (6 atoms, 243 k-points, 243-point k-mesh for the density and further k-points of its own for the field's response): 12 s on 16 vCPUs (Intel Xeon).", "pydefect, finite-size charge corrections, 52 runs: 2 to 4 s each on 4 vCPUs, summing to 2.2 min.", "Its runs, timed or not, include those on the perfect crystal, and the semilocal search for the defect's structures."]}}